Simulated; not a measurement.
{"pair": "Zr–Ru", "atomic_numbers": [40, 44], "series": ["Short-range repulsion between Zr and another atom", "Short-range repulsion between Ru and another atom"], "about": "The energy of two neutral atoms as they're pushed together, over that of the separate atoms in the same method. It sets how an ion scatters and slows in plasma etching, sputtering and implantation. Each value is that of the lowest electronic state found with the nuclei at rest. A real collision can be too fast to stay in that state, and can eject electrons, and in a solid the neighbours change the last few eV.", "method": "All-electron calculations in PySCF, spin-unrestricted, with scalar relativity (spin-free X2C), Gaussian nuclei, density fitting and no spin–orbit coupling. The basis is Dyall's uncontracted all-electron triple-zeta one, to which we added even-tempered diffuse functions, and d and f functions in its gaps. It has no counterpoise correction. Of the functionals, r²SCAN is the main one, and only ωB97M-V has a term for dispersion.", "search": "At each distance r²SCAN searched the spins and the numbers of filled σ, π, δ and φ orbitals, in the like double-zeta basis, with real orbitals and the symmetry C2v. It moved one electron at a time, tried the neighbouring distances' configurations and orbitals, and tried opposite spins on the two atoms. The other methods ranked up to twelve of its configurations within 2 eV of its lowest, in that basis. Its own lowest few and each of theirs were then run in the triple-zeta basis, where each method gives its lowest. They all start from r²SCAN's orbitals, so they can miss a state that it puts higher or lacks, as where Hartree–Fock would part the two spins further, or slide into another of the same symmetry. No solution's stability was tested, so one may be a saddle point, and too high. For each free atom, up to eight within 2 eV were run in every method. A d-block atom was also run from every high-spin filling of its s and d orbitals, and of their hybrids. Under about 100 eV, Hartree–Fock then made a like search of its own for the pair, and gives the lower of its two results. MP2 and CCSD(T) weren't run on that search's states.", "correlated_methods": "CCSD(T) is unrestricted MP2 in the triple-zeta basis, plus the difference between CCSD(T) and MP2 in the double-zeta one, without its highest empty orbitals. For the pair it's the lowest over the configurations that are lowest in r²SCAN, ωB97M-V or MP2. A run with an amplitude over 0.6 has broken down, and isn't counted, for the pair or for an atom. CCSD(T) also needs the same Hartree–Fock determinant in both bases. So under 100 eV it isn't given where a jump in the difference between their MP2 correlation energies suggests otherwise, as at about 0.2% of points. MP2 and CCSD(T) correlate the outer 28 of the 84 electrons, and are given only at distances where a gap still lies between those and the rest. In MP2 tests of four heavy pairs that freeze shallow shells, that raised the repulsion by up to 4% at 20 to 110 eV, and by up to 16% at a few eV.", "formulas": "ZBL, Kr–C and Molière aren't calculations of this pair. They're the general screened Coulomb formulas that simulators of sputtering and implantation use, with the last two on Firsov's screening length, as in SDTrimSP's manual (Mutzke et al., report IPP 2019-02).", "numerical_checks": "A sample of 89 pairs was searched again, about twice as widely. Atoms with open d shells are the hardest to search, and there is one such atom in 39 of those pairs, and two in 14. Of the sample's 1845 distances, the second search was over 0.05 eV lower at 5 (at worst by 0.08 eV, for Mg–La at 2.2 Å, or 4% of its energy of 2.11 eV), and the first at 4 (at worst by 0.12 eV, for Br–Zr at 2 Å, or 7.1% of its energy of -1.67 eV). At 24 test geometries of 12 pairs, a much finer grid, exact integrals on the same density, and dropping fewer nearly dependent functions each moved r²SCAN's repulsion by at most 0.004 eV, and at most 0.7%.", "lab_check": "This sort of pair hasn't been checked against measurements, which we have only for pairs of noble gases. Pairs of noble gases missed our check against 26 curves of 14 pairs, which were fitted to the scattering of fast beams between 1954 and 1974, and mostly come from one review (Leonas, Sov. Phys. Usp. 15, 266 (1973)). At the middles of those curves, from 0.4 to 78 eV, r²SCAN's closest approach is off by a mean 5.4% (the mark was 5%, the signed mean is +3.7% and the worst 13%), CCSD(T)'s by 5.4% and the ZBL formula's by 9.7%. In its changes between pairs, of a mean 0.61 Å, r²SCAN is off by 21% (the mark was a third), with the right sign in 219 of the 222 over 0.1 Å.", "doubts": ["CCSD(T) puts the free Zr atom's configuration that is lowest in r²SCAN 0.7 eV over another. So the two methods' curves end in unlike atoms, and r²SCAN's last few eV are less sure, as are the formulas' errors against them.", "Some of these results are doubtful; see the notes after them."], "free_atoms_in_r²SCAN": {"Zr": {"spin": 4, "highest_filled_level_eV": -3.19}, "Ru": {"spin": 4, "highest_filled_level_eV": -4.29}}, "energies_eV": [{"distance_Å": 0.3, "r²SCAN": 10507.7, "LDA": 10480.4, "PBE0": 10500.8, "ωB97M-V": 10506.9, "Hartree–Fock": 10520.9, "MP2": 10518.9, "ZBL": 10782.9, "Kr–C": 10294.7, "Molière": 10915.9}, {"distance_Å": 0.35, "r²SCAN": 7142.6, "LDA": 7119.4, "PBE0": 7137.2, "ωB97M-V": 7142.1, "Hartree–Fock": 7156.0, "ZBL": 7224.8, "Kr–C": 6892.2, "Molière": 7643.6}, {"distance_Å": 0.4, "r²SCAN": 5068.7, "LDA": 5050.5, "PBE0": 5065.9, "ωB97M-V": 5069.3, "Hartree–Fock": 5084.1, "ZBL": 5010.2, "Kr–C": 4764.3, "Molière": 5519.8}, {"distance_Å": 0.45, "r²SCAN": 3554.2, "LDA": 3539.5, "PBE0": 3551.2, "ωB97M-V": 3553.8, "Hartree–Fock": 3562.7, "MP2": 3556.5, "CCSD(T)": 3558.2, "ZBL": 3571.4, "Kr–C": 3379.4, "Molière": 4074.6}, {"distance_Å": 0.5, "r²SCAN": 2558.4, "LDA": 2545.8, "PBE0": 2555.8, "ωB97M-V": 2557.5, "Hartree–Fock": 2565.8, "MP2": 2558.2, "CCSD(T)": 2560.2, "ZBL": 2603.4, "Kr–C": 2449.0, "Molière": 3056.8}, {"distance_Å": 0.6, "r²SCAN": 1438.3, "LDA": 1429.1, "PBE0": 1436.9, "ωB97M-V": 1438.2, "Hartree–Fock": 1445.2, "MP2": 1438.9, "CCSD(T)": 1440.6, "ZBL": 1457.7, "Kr–C": 1354.0, "Molière": 1780.1}, {"distance_Å": 0.7, "r²SCAN": 858.8, "LDA": 851.4, "PBE0": 857.7, "ωB97M-V": 858.8, "Hartree–Fock": 865.1, "MP2": 859.3, "CCSD(T)": 861.0, "ZBL": 860.2, "Kr–C": 789.2, "Molière": 1069.8}, {"distance_Å": 0.8, "r²SCAN": 514.8, "LDA": 508.2, "PBE0": 513.6, "ωB97M-V": 514.5, "Hartree–Fock": 520.7, "MP2": 514.6, "CCSD(T)": 516.2, "ZBL": 527.8, "Kr–C": 478.2, "Molière": 657.1}, {"distance_Å": 0.9, "r²SCAN": 303.1, "LDA": 297.8, "PBE0": 302.1, "ωB97M-V": 302.8, "Hartree–Fock": 308.5, "MP2": 301.9, "CCSD(T)": 303.9, "ZBL": 333.9, "Kr–C": 298.2, "Molière": 410.2}, {"distance_Å": 1.0, "r²SCAN": 178.0, "LDA": 173.6, "PBE0": 177.3, "ωB97M-V": 177.8, "Hartree–Fock": 183.1, "MP2": 176.4, "CCSD(T)": 178.5, "ZBL": 216.7, "Kr–C": 190.0, "Molière": 259.3}, {"distance_Å": 1.1, "r²SCAN": 104.5, "LDA": 100.6, "PBE0": 103.9, "ωB97M-V": 104.4, "Hartree–Fock": 109.6, "MP2": 102.5, "CCSD(T)": 104.7, "ZBL": 143.7, "Kr–C": 123.0, "Molière": 165.5}, {"distance_Å": 1.2, "r²SCAN": 60.34, "LDA": 56.72, "PBE0": 59.92, "ωB97M-V": 60.34, "Hartree–Fock": 65.34, "MP2": 58.47, "CCSD(T)": 60.47, "ZBL": 97.2, "Kr–C": 80.61, "Molière": 106.6}, {"distance_Å": 1.3, "r²SCAN": 33.34, "LDA": 29.85, "PBE0": 33.03, "ωB97M-V": 33.46, "Hartree–Fock": 38.55, "MP2": 31.1, "CCSD(T)": 33.33, "ZBL": 66.92, "Kr–C": 53.35, "Molière": 69.11}, {"distance_Å": 1.4, "r²SCAN": 16.7, "LDA": 13.28, "PBE0": 16.51, "ωB97M-V": 16.94, "Hartree–Fock": 22.2, "MP2": 14.09, "CCSD(T)": 16.58, "ZBL": 46.82, "Kr–C": 35.59, "Molière": 45.07}, {"distance_Å": 1.5, "r²SCAN": 6.558, "LDA": 3.18, "PBE0": 6.477, "ωB97M-V": 6.907, "Hartree–Fock": 12.41, "MP2": 3.592, "CCSD(T)": 6.356, "ZBL": 33.25, "Kr–C": 23.89, "Molière": 29.55}, {"distance_Å": 1.6, "r²SCAN": 0.545, "LDA": -2.802, "PBE0": 0.575, "ωB97M-V": 1.016, "Hartree–Fock": 6.811, "MP2": -2.746, "CCSD(T)": 0.283, "ZBL": 23.93, "Kr–C": 16.12, "Molière": 19.46}, {"distance_Å": 1.8, "r²SCAN": -4.61, "LDA": -7.895, "PBE0": -4.391, "ωB97M-V": -3.928, "Hartree–Fock": 2.258, "MP2": -8.758, "CCSD(T)": -5.16, "ZBL": 12.85, "Kr–C": 7.432, "Molière": 8.533}, {"distance_Å": 2.0, "r²SCAN": -5.455, "LDA": -8.69, "PBE0": -5.095, "ωB97M-V": -4.609, "Hartree–Fock": 0.778, "MP2": -9.536, "CCSD(T)": -6.13, "ZBL": 7.173, "Kr–C": 3.473, "Molière": 3.789}], "closest_approach": {"about": "The turning point of a head-on collision with that energy in the centre-of-mass frame, by interpolating each method's energies.", "values": [{"energy_eV": 1, "distance_Å": {"r²SCAN": 1.59, "LDA": 1.53, "PBE0": 1.59, "ωB97M-V": 1.6, "Hartree–Fock": 1.953, "MP2": 1.535, "CCSD(T)": 1.584, "ZBL": 2.752, "Kr–C": 2.333, "Molière": 2.333}, "formulas'_errors_in_%_of_r²SCAN's_distance": {"ZBL": 73.2, "Kr–C": 46.8, "Molière": 46.8}, "of_the_methods_but_Hartree–Fock": {"spread_in_%_of_r²SCAN's_distance": 4.4, "against_ZBL": "all stop the atoms closer together"}}, {"energy_eV": 3, "distance_Å": {"r²SCAN": 1.552, "LDA": 1.502, "PBE0": 1.551, "ωB97M-V": 1.559, "Hartree–Fock": 1.747, "MP2": 1.508, "CCSD(T)": 1.548, "ZBL": 2.32, "Kr–C": 2.039, "Molière": 2.058}, "formulas'_errors_in_%_of_r²SCAN's_distance": {"ZBL": 49.5, "Kr–C": 31.4, "Molière": 32.6}, "of_the_methods_but_Hartree–Fock": {"spread_in_%_of_r²SCAN's_distance": 3.6, "against_ZBL": "all stop the atoms closer together"}}, {"energy_eV": 10, "distance_Å": {"r²SCAN": 1.46, "LDA": 1.427, "PBE0": 1.459, "ωB97M-V": 1.463, "Hartree–Fock": 1.536, "MP2": 1.433, "CCSD(T)": 1.458, "ZBL": 1.885, "Kr–C": 1.723, "Molière": 1.761}, "formulas'_errors_in_%_of_r²SCAN's_distance": {"ZBL": 29.1, "Kr–C": 18.0, "Molière": 20.6}, "of_the_methods_but_Hartree–Fock": {"spread_in_%_of_r²SCAN's_distance": 2.5, "against_ZBL": "all stop the atoms closer together"}}, {"energy_eV": 30, "distance_Å": {"r²SCAN": 1.317, "LDA": 1.299, "PBE0": 1.315, "ωB97M-V": 1.317, "Hartree–Fock": 1.346, "MP2": 1.305, "CCSD(T)": 1.316, "ZBL": 1.531, "Kr–C": 1.443, "Molière": 1.496}, "formulas'_errors_in_%_of_r²SCAN's_distance": {"ZBL": 16.3, "Kr–C": 9.6, "Molière": 13.7}, "of_the_methods_but_Hartree–Fock": {"spread_in_%_of_r²SCAN's_distance": 1.4, "against_ZBL": "all stop the atoms closer together"}}, {"energy_eV": 100, "distance_Å": {"r²SCAN": 1.108, "LDA": 1.101, "PBE0": 1.107, "ωB97M-V": 1.108, "Hartree–Fock": 1.118, "MP2": 1.105, "CCSD(T)": 1.109, "ZBL": 1.193, "Kr–C": 1.149, "Molière": 1.215}, "formulas'_errors_in_%_of_r²SCAN's_distance": {"ZBL": 7.6, "Kr–C": 3.7, "Molière": 9.6}, "of_the_methods_but_Hartree–Fock": {"spread_in_%_of_r²SCAN's_distance": 0.7, "against_ZBL": "all stop the atoms closer together"}}, {"energy_eV": 300, "distance_Å": {"r²SCAN": 0.902, "LDA": 0.899, "PBE0": 0.901, "ωB97M-V": 0.902, "Hartree–Fock": 0.905, "MP2": 0.901, "CCSD(T)": 0.902, "ZBL": 0.924, "Kr–C": 0.899, "Molière": 0.968}, "formulas'_errors_in_%_of_r²SCAN's_distance": {"ZBL": 2.5, "Kr–C": -0.4, "Molière": 7.3}, "of_the_methods_but_Hartree–Fock": {"spread_in_%_of_r²SCAN's_distance": 0.4, "against_ZBL": "all stop the atoms closer together"}}, {"energy_eV": 1000, "distance_Å": {"r²SCAN": 0.67, "LDA": 0.669, "PBE0": 0.67, "ωB97M-V": 0.67, "Hartree–Fock": 0.671, "MP2": 0.67, "CCSD(T)": 0.671, "ZBL": 0.671, "Kr–C": 0.655, "Molière": 0.714}, "formulas'_errors_in_%_of_r²SCAN's_distance": {"ZBL": 0.1, "Kr–C": -2.2, "Molière": 6.5}, "of_the_methods_but_Hartree–Fock": {"spread_in_%_of_r²SCAN's_distance": 0.3, "against_ZBL": "all stop the atoms closer together"}}, {"energy_eV": 3000, "distance_Å": {"r²SCAN": 0.4753, "LDA": 0.4746, "PBE0": 0.4751, "ωB97M-V": 0.4752, "Hartree–Fock": 0.4756, "MP2": 0.4756, "CCSD(T)": 0.4753, "ZBL": 0.4772, "Kr–C": 0.4681, "Molière": 0.503}, "formulas'_errors_in_%_of_r²SCAN's_distance": {"ZBL": 0.4, "Kr–C": -1.5, "Molière": 5.9}, "of_the_methods_but_Hartree–Fock": {"spread_in_%_of_r²SCAN's_distance": 0.2, "against_ZBL": "all stop the atoms closer together"}}]}, "momentum_transfer_cross_section": {"about": "The classical scattering integral of 1 − cos θ over the impact area, at that energy in the centre-of-mass frame, by our own quadrature. A calculated curve counts only where it's positive, so the pair's attraction is left out. The nuclear stopping is the energy that the moving atom loses to one at rest, integrated over the impact area, and so is that area times half its loss in a head-on collision. It's for the elements' mean masses, and leaves out electronic stopping.", "values": [{"energy_eV": 100, "area_Å²": {"r²SCAN": 4.36, "LDA": 4.29, "PBE0": 4.35, "ωB97M-V": 4.35, "MP2": 4.33, "CCSD(T)": 4.36, "ZBL": 5.19, "Kr–C": 4.77, "Molière": 5.25}, "formulas'_errors_in_%_of_r²SCAN's_area": {"ZBL": 19.1, "Kr–C": 9.4, "Molière": 20.7}, "nuclear_stopping": {"Zr on Ru": {"energy_in_the_laboratory_eV": 190, "eV_Å²": {"r²SCAN": 413.0, "ZBL": 492.0}}, "Ru on Zr": {"energy_in_the_laboratory_eV": 211, "eV_Å²": {"r²SCAN": 458.0, "ZBL": 545.0}}}}, {"energy_eV": 300, "area_Å²": {"r²SCAN": 2.97, "LDA": 2.94, "PBE0": 2.96, "ωB97M-V": 2.96, "MP2": 2.96, "CCSD(T)": 2.97, "ZBL": 3.19, "Kr–C": 3.0, "Molière": 3.44}, "formulas'_errors_in_%_of_r²SCAN's_area": {"ZBL": 7.4, "Kr–C": 1.3, "Molière": 15.9}, "nuclear_stopping": {"Zr on Ru": {"energy_in_the_laboratory_eV": 571, "eV_Å²": {"r²SCAN": 844.0, "ZBL": 907.0}}, "Ru on Zr": {"energy_in_the_laboratory_eV": 632, "eV_Å²": {"r²SCAN": 935.0, "ZBL": 1000.0}}}}, {"energy_eV": 1000, "area_Å²": {"r²SCAN": 1.74, "LDA": 1.73, "PBE0": 1.74, "ωB97M-V": 1.74, "MP2": 1.74, "CCSD(T)": 1.74, "ZBL": 1.74, "Kr–C": 1.66, "Molière": 1.96}, "formulas'_errors_in_%_of_r²SCAN's_area": {"ZBL": 0.0, "Kr–C": -4.6, "Molière": 12.7}, "nuclear_stopping": {"Zr on Ru": {"energy_in_the_laboratory_eV": 1903, "eV_Å²": {"r²SCAN": 1650.0, "ZBL": 1650.0}}, "Ru on Zr": {"energy_in_the_laboratory_eV": 2108, "eV_Å²": {"r²SCAN": 1830.0, "ZBL": 1830.0}}}}, {"energy_eV": 3000, "area_Å²": {"r²SCAN": 0.916, "LDA": 0.913, "PBE0": 0.915, "ωB97M-V": 0.916, "MP2": 0.916, "CCSD(T)": 0.917, "ZBL": 0.917, "Kr–C": 0.881, "Molière": 1.04}, "formulas'_errors_in_%_of_r²SCAN's_area": {"ZBL": 0.2, "Kr–C": -3.8, "Molière": 13.3}, "nuclear_stopping": {"Zr on Ru": {"energy_in_the_laboratory_eV": 5708, "eV_Å²": {"r²SCAN": 2610.0, "ZBL": 2610.0}}, "Ru on Zr": {"energy_in_the_laboratory_eV": 6324, "eV_Å²": {"r²SCAN": 2890.0, "ZBL": 2890.0}}}}]}, "electronic_states": {"about": "In r²SCAN. The screening is the energy as a share of the bare nuclei's repulsion. The spin is the excess of electrons with one spin over those with the other, or 2S. Where S² is well over S(S + 1), the determinant mixes several spin states, and its spin needn't be the true ground state's. Other methods' spins are given where their lowest configuration's differs. A dipole is positive if the second atom's end is. The next configuration's energy is over the lowest's, and is given only where one that was run lies within 1 eV. It has to differ in its numbers of σ, π, δ or φ electrons, or of doubly filled orbitals.", "values": [{"distance_Å": 0.3, "screening": 0.124, "electrons": "31 σ, 37 π, 12 δ, 4 φ", "S²": 2.01, "highest_filled_level_eV": -3.15, "dipole_D": 0.93, "spin_in_other_methods": {"LDA": 0}, "next_configuration_eV": 0.36, "starts_tried": 15}, {"distance_Å": 0.35, "screening": 0.0986, "electrons": "32 σ, 36 π, 12 δ, 4 φ", "spin": 0, "S²": 0.0, "highest_filled_level_eV": -2.98, "dipole_D": 3.79, "next_configuration_eV": 0.5, "starts_tried": 12}, {"distance_Å": 0.4, "screening": 0.08, "electrons": "33 σ, 37 π, 12 δ, 2 φ", "S²": 2.59, "highest_filled_level_eV": -2.04, "dipole_D": -1.72, "spin_in_other_methods": {"Hartree–Fock": 0}, "next_configuration_eV": 0.02, "starts_tried": 28}, {"distance_Å": 0.45, "screening": 0.0631, "electrons": "35 σ, 36 π, 12 δ, 1 φ", "highest_filled_level_eV": -3.24, "dipole_D": 0.81, "spin_in_other_methods": {"Hartree–Fock": 4, "MP2": 0}, "next_configuration_eV": 0.27, "starts_tried": 23}, {"distance_Å": 0.5, "screening": 0.0505, "electrons": "35 σ, 37 π, 12 δ", "S²": 2.01, "highest_filled_level_eV": -3.07, "dipole_D": -1.39, "spin_in_other_methods": {"LDA": 0, "PBE0": 0, "ωB97M-V": 0, "MP2": 0, "CCSD(T)": 0}, "next_configuration_eV": 0.1, "starts_tried": 21}, {"distance_Å": 0.6, "screening": 0.0341, "electrons": "35 σ, 37 π, 12 δ", "S²": 2.01, "highest_filled_level_eV": -2.72, "dipole_D": -3.18, "spin_in_other_methods": {"ωB97M-V": 0, "Hartree–Fock": 0}, "next_configuration_eV": 0.33, "starts_tried": 19}, {"distance_Å": 0.7, "screening": 0.0237, "electrons": "35 σ, 37 π, 12 δ", "S²": 2.01, "highest_filled_level_eV": -2.57, "dipole_D": -3.62, "spin_in_other_methods": {"LDA": 0, "PBE0": 0, "ωB97M-V": 0, "Hartree–Fock": 0, "MP2": 0, "CCSD(T)": 0}, "next_configuration_eV": 0.11, "starts_tried": 17}, {"distance_Å": 0.8, "screening": 0.0162, "electrons": "36 σ, 36 π, 12 δ", "spin": 0, "S²": 0.26, "highest_filled_level_eV": -3.18, "dipole_D": -1.44, "next_configuration_eV": 0.49, "starts_tried": 8}, {"distance_Å": 0.9, "screening": 0.0108, "electrons": "36 σ, 36 π, 12 δ", "spin": 0, "S²": 0.0, "highest_filled_level_eV": -3.46, "dipole_D": -2.07, "next_configuration_eV": 0.96, "starts_tried": 8}, {"distance_Å": 1.0, "screening": 0.00702, "electrons": "36 σ, 36 π, 12 δ", "spin": 0, "S²": 0.0, "highest_filled_level_eV": -3.5, "dipole_D": -2.4, "next_configuration_eV": 0.97, "starts_tried": 8}, {"distance_Å": 1.1, "screening": 0.00453, "electrons": "36 σ, 36 π, 12 δ", "spin": 0, "S²": 0.0, "highest_filled_level_eV": -3.48, "dipole_D": -2.55, "next_configuration_eV": 0.84, "starts_tried": 8}, {"distance_Å": 1.2, "screening": 0.00286, "electrons": "36 σ, 36 π, 12 δ", "spin": 0, "S²": 0.18, "highest_filled_level_eV": -3.46, "dipole_D": -2.05, "next_configuration_eV": 0.7, "starts_tried": 28}, {"distance_Å": 1.3, "screening": 0.00171, "electrons": "36 σ, 36 π, 12 δ", "spin": 0, "S²": 0.32, "highest_filled_level_eV": -3.5, "dipole_D": -1.58, "next_configuration_eV": 0.61, "starts_tried": 28}, {"distance_Å": 1.4, "screening": 0.000923, "electrons": "36 σ, 36 π, 12 δ", "spin": 0, "S²": 0.36, "highest_filled_level_eV": -3.59, "dipole_D": -1.36, "next_configuration_eV": 0.6, "starts_tried": 28}, {"distance_Å": 1.5, "screening": 0.000388, "electrons": "36 σ, 36 π, 12 δ", "spin": 0, "S²": 0.34, "highest_filled_level_eV": -3.72, "dipole_D": -1.32, "next_configuration_eV": 0.65, "starts_tried": 28}, {"distance_Å": 1.6, "screening": 3.44e-05, "electrons": "36 σ, 36 π, 12 δ", "spin": 0, "S²": 0.26, "highest_filled_level_eV": -3.86, "dipole_D": -1.34, "next_configuration_eV": 0.75, "starts_tried": 27}, {"distance_Å": 1.8, "screening": -0.000327, "electrons": "36 σ, 36 π, 12 δ", "spin": 0, "S²": 0.0, "highest_filled_level_eV": -4.12, "dipole_D": -1.26, "starts_tried": 30}, {"screening": -0.00043, "electrons": "36 σ, 36 π, 12 δ", "spin": 0, "S²": 0.0, "highest_filled_level_eV": -4.39, "dipole_D": -1.37, "starts_tried": 30}]}, "convergence_with_the_basis": [{"distance_Å": 0.5, "r²SCAN_eV": {"double_zeta": 2575.0, "triple_zeta": 2558.4, "quadruple_zeta": 2553.8}, "triple_over_quadruple_in_%": 0.2}, {"distance_Å": 0.9, "r²SCAN_eV": {"double_zeta": 304.8, "triple_zeta": 303.1, "quadruple_zeta": 301.9}, "triple_over_quadruple_in_%": 0.4}, {"distance_Å": 1.3, "r²SCAN_eV": {"double_zeta": 33.85, "triple_zeta": 33.34, "quadruple_zeta": 33.07}, "triple_over_quadruple_in_%": 0.8}, {"distance_Å": 1.5, "r²SCAN_eV": {"double_zeta": 6.754, "triple_zeta": 6.558, "quadruple_zeta": 6.457}, "triple_over_quadruple_in_%": 1.6}], "against_VASP": {"about": "How close VASP's PAW files can come. These are other runs than those above: r²SCAN without spin and with Fermi smearing of 0.3 eV, for the pair and its atoms, so that both codes treat spin and occupations alike. The values are free energies. VASP had its PBE-made files, a cubic box of 11 Å and the stated cutoff. Its error is against PySCF with all electrons, and includes those of its frozen cores, its overlapping spheres, its cutoff and its box, and that of PySCF's basis. The box's reached 3.5% in tests with Cs, at 3 eV. VASP's error is given as a percentage only where the all-electron repulsion is over 3 eV. A null is a run that didn't converge or finish, as VASP's may not where its spheres overlap far.", "values": [{"distance_Å": 1.0, "all_electrons_eV": 175.9, "VASP_eV": {"Zr_sv and Ru at 400 eV": 88.05, "Zr_sv and Ru_pv at 400 eV": 139.4, "Zr_sv_GW and Ru_sv_GW at 900 eV": 185.4}, "error_in_%": {"Zr_sv and Ru at 400 eV": -49.9, "Zr_sv and Ru_pv at 400 eV": -20.8, "Zr_sv_GW and Ru_sv_GW at 900 eV": 5.4}}, {"distance_Å": 1.1, "all_electrons_eV": 102.3, "VASP_eV": {"Zr_sv and Ru at 400 eV": 52.55, "Zr_sv and Ru_pv at 400 eV": 89.29, "Zr_sv_GW and Ru_sv_GW at 900 eV": 107.9}, "error_in_%": {"Zr_sv and Ru at 400 eV": -48.6, "Zr_sv and Ru_pv at 400 eV": -12.7, "Zr_sv_GW and Ru_sv_GW at 900 eV": 5.5}}, {"distance_Å": 1.2, "all_electrons_eV": 58.17, "VASP_eV": {"Zr_sv and Ru at 400 eV": 33.23, "Zr_sv and Ru_pv at 400 eV": 56.46, "Zr_sv_GW and Ru_sv_GW at 900 eV": 60.76}, "error_in_%": {"Zr_sv and Ru at 400 eV": -42.9, "Zr_sv and Ru_pv at 400 eV": -2.9, "Zr_sv_GW and Ru_sv_GW at 900 eV": 4.5}}, {"distance_Å": 1.3, "all_electrons_eV": 31.17, "VASP_eV": {"Zr_sv and Ru at 400 eV": 20.74, "Zr_sv and Ru_pv at 400 eV": 32.74, "Zr_sv_GW and Ru_sv_GW at 900 eV": 32.25}, "error_in_%": {"Zr_sv and Ru at 400 eV": -33.5, "Zr_sv and Ru_pv at 400 eV": 5.0, "Zr_sv_GW and Ru_sv_GW at 900 eV": 3.4}}, {"distance_Å": 1.4, "all_electrons_eV": 14.55, "VASP_eV": {"Zr_sv and Ru at 400 eV": 10.96, "Zr_sv and Ru_pv at 400 eV": 16.31, "Zr_sv_GW and Ru_sv_GW at 900 eV": 14.91}, "error_in_%": {"Zr_sv and Ru at 400 eV": -24.7, "Zr_sv and Ru_pv at 400 eV": 12.1, "Zr_sv_GW and Ru_sv_GW at 900 eV": 2.4}}, {"distance_Å": 1.5, "all_electrons_eV": 4.421, "VASP_eV": {"Zr_sv and Ru at 400 eV": 3.511, "Zr_sv and Ru_pv at 400 eV": 5.798, "Zr_sv_GW and Ru_sv_GW at 900 eV": 4.474}, "error_in_%": {"Zr_sv and Ru at 400 eV": -20.6, "Zr_sv and Ru_pv at 400 eV": 31.1, "Zr_sv_GW and Ru_sv_GW at 900 eV": 1.2}}, {"distance_Å": 1.6, "all_electrons_eV": -1.588, "VASP_eV": {"Zr_sv and Ru at 400 eV": -1.558, "Zr_sv and Ru_pv at 400 eV": -0.575, "Zr_sv_GW and Ru_sv_GW at 900 eV": -1.632}}, {"distance_Å": 1.8, "all_electrons_eV": -6.731, "VASP_eV": {"Zr_sv and Ru at 400 eV": -6.419, "Zr_sv and Ru_pv at 400 eV": -6.272, "Zr_sv_GW and Ru_sv_GW at 900 eV": -6.779}}, {"distance_Å": 2.0, "all_electrons_eV": -7.592, "VASP_eV": {"Zr_sv and Ru at 400 eV": -7.451, "Zr_sv and Ru_pv at 400 eV": -7.452, "Zr_sv_GW and Ru_sv_GW at 900 eV": -7.617}}, {"distance_Å": 2.2, "all_electrons_eV": -6.924, "VASP_eV": {"Zr_sv and Ru at 400 eV": -6.899, "Zr_sv and Ru_pv at 400 eV": -6.895, "Zr_sv_GW and Ru_sv_GW at 900 eV": -6.933}}]}, "notes_on_the_results": {"doubts": ["CCSD(T) gave no result at 0.3 Å, as it or its Hartree–Fock run didn't converge, or its frozen orbitals had no gap above them in the smaller basis.", "At 0.45, 0.8, 1.2, 1.3, 1.4, 1.5, 1.6 Å a coupled-cluster amplitude is over 0.25, so one determinant describes the pair poorly, and MP2 and CCSD(T) are less sure there.", "At 1.4, 1.5, 1.6, 1.8, 2 Å MP2 is over 1.5 eV and over 10% from CCSD(T), so its second order isn't enough there."]}, "run_times": ["a free atom's levels in PySCF, in r²SCAN and then Hartree–Fock, to choose its frozen core, 2 runs (1 atoms): 7 to 31 s each on 16 vCPUs (AMD EPYC).", "all-electron runs of a free atom in PySCF: a search of its configurations in r²SCAN, and then LDA, PBE0, ωB97M-V, Hartree–Fock, MP2 and CCSD(T), 2 runs (1 atoms): 129 to 171 s each on 16 vCPUs (AMD EPYC, Intel Xeon).", "all-electron runs of the pair at each distance in PySCF: a search of its configurations in r²SCAN, and then LDA, PBE0, ωB97M-V, Hartree–Fock, MP2 and CCSD(T) (2 atoms): 9,481 s on 32 vCPUs (AMD EPYC).", "a search of the pair's configurations, in all-electron Hartree–Fock in PySCF (2 atoms): 4,227 s on 16 vCPUs (AMD EPYC).", "all-electron runs of a free atom in PySCF, from each high-spin filling of its s and d orbitals: r²SCAN, LDA, PBE0, ωB97M-V, Hartree–Fock, MP2 and CCSD(T), 2 runs (1 atoms): 260 to 512 s each on 16 vCPUs (AMD EPYC).", "all-electron r²SCAN single points without spin in PySCF, of the pair and its atoms (2 atoms): 313 s on 16 vCPUs (Intel Xeon)."]}